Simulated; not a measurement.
{"material": "amorphous SiO₂/largely crystalline HfO₂ with an oxide layer of 50% Al and 50% Zr", "family": "dipole layers between amorphous silica and largely crystalline hafnia", "design": {"dopant": "Al", "codopant": "Zr", "share": 50}, "added_cations_1e14_per_cm2": {"Al": 3.63, "Zr": 3.63}, "method": "Learned potentials made this structure. NEP89 quenched the two films, and PET-MAD relaxed them, and then, with every mass set to 25 u, melted the middle of the stack at 5000 K, held it at 3200 K for 4.5 ps, cooled it to 1400 K in 9 ps and then to 100 K, and relaxed it. r²SCAN at 500 eV (PAW, Γ point, dipole correction) then relaxed it for up to 12 steps, towards 0.12 eV/Å. Atoms tagged 0 stayed where the potentials put them, and those tagged 2 moved as one body. The undoped stacks' and crystalline oxides' values were calculated beforehand in the DFT code, with the same PAW files. A threshold shift is the vacuum step of a blank, which is the same stack with a layer of HfO₂, less this stack's.", "check_against_measurements": "This method missed its check: for six elements, differences between mean shifts were 0.32 V off, where 0.25 was allowed and predicting no change gives 0.44. That supports a large change's direction, and not its size. The other quantities are unchecked. Measured with Al alone, in other stacks: +40 mV for each 10¹⁴/cm² (Suarez-Segovia et al., IEEE Electron Device Letters), and +0.12 V for 0.56 nm of its oxide (Zheng et al., IEEE Transactions on Electron Devices, 2022). No measured shift was compared for Zr.", "limits": "There is no silicon channel, gate metal or fixed charge, and the layer was put at the interface by hand. The potentials have no explicit long-range electrostatics. PET-MAD's energies favour large dipoles more than r²SCAN's do, so it probably exaggerates differences between layers. The slab's free faces can set its gap. The melt's height is fixed by an assumed volume for each oxide, which the added thickness mostly repeats.", "note": "This is one small glass. Its step scatters from glass to glass by 0.6 to 1.2 V, depending on the layer, so only the mean of many is a prediction. A state's shares are as the DFT code divides it among the atoms, and another division would give other shares.", "zero_of_the_shifts": "The blank only adds HfO₂ to HfO₂, which should shift nothing, yet its vacuum step lies 0.26 ± 0.05 V from that of the stack with no layer, for an unknown cause. So the zero of these shifts is unsure by about that much, and those from the blank were mostly more negative than the measured ones.", "threshold_shift_of_all_cells_V": {"mean": 0.092, "standard_error": 0.076, "cells": 128, "mean_from_the_stack_with_no_layer": 0.357}, "r2SCAN": {"vacuum_step_hafnia_less_silica_eV": -1.577, "slab_gap_eV": 4.071, "highest_filled_state_shares": {"O": 0.95, "Si": 0.01, "Hf": 0.01, "Zr": 0.01, "Al": 0.01}, "lowest_empty_state_shares": {"O": 0.39, "Si": 0.0, "Hf": 0.4, "Zr": 0.2, "Al": 0.01}, "threshold_shift_V": -0.346, "largest_force_left_eV_per_angstrom": 0.32, "dopants": {"Al": {"effective_coordination_number": 3.93, "oxygen_bond_angstrom": 1.771, "share_of_its_oxygens_on_Si": 0.21, "share_of_its_oxygens_on_Hf": 0.5}, "Zr": {"effective_coordination_number": 5.09, "oxygen_bond_angstrom": 2.072, "share_of_its_oxygens_on_Si": 0.21, "share_of_its_oxygens_on_Hf": 0.63}}, "Si_O_Si_bridges": 44, "oxygens_on_one_Si": 8, "O_O_bonds": 0}, "structure_from_the_learned_potentials": {"cell_angstrom": [10.5, 10.5, 29.0], "elements": "O O O O O Si O Si O O O O Si O Si O Si O Si O O O O Si O Si Si Si O Si O O O Si O Si Si O Si Si O O Si O O Si O Si O O O O O O O Si Si O O O O Si O O O O O O Si O O Si O O O O Hf O Hf Hf Hf Hf O O O O O O O Hf O O O O O O Hf O Hf Hf O O O O O O Hf O O O O Hf O Hf O O O Hf O Hf O O O O Hf O O O O O Hf Hf Hf O O Hf Hf O O Hf O Hf Hf Hf Zr O Zr Al O O O O Al O O O O Zr O O O Al Al Zr O O", "tags": "1110100010101001100111111110100100011111110100100011001110100000010000101121112222212122212111212212111121221121212122222211221222121111121121121111111111111111111111", "positions_angstrom": [[4.594, 1.413, 10.72], [2.493, 7.574, 9.924], [4.991, 7.584, 10.825], [7.817, 4.798, 8.115], [0.936, 4.443, 11.805], [1.522, 1.25, 6.364], [5.402, 3.393, 7.858], [4.64, 0.647, 6.495], [0.4, 0.047, 17.834], [2.52, 8.545, 5.544], [4.09, 4.35, 9.908], [1.077, 5.396, 6.845], [5.001, 0.3, 9.637], [9.558, 6.74, 8.076], [8.636, 4.002, 6.958], [9.136, 1.157, 9.237], [3.413, 7.299, 11.25], [3.071, 0.876, 6.25], [10.462, 2.067, 8.717], [6.802, 8.367, 15.163], [3.516, 5.783, 11.871], [7.496, 6.794, 9.853], [4.219, 1.164, 13.445], [10.071, 5.302, 11.757], [7.51, 2.438, 11.016], [1.008, 7.941, 12.852], [7.108, 8.639, 13.587], [1.106, 8.886, 6.261], [6.638, 0.1, 9.979], [4.436, 5.568, 5.863], [0.708, 10.421, 5.801], [0.607, 2.582, 10.085], [4.964, 9.688, 5.861], [10.241, 6.297, 6.656], [1.336, 2.779, 5.758], [9.644, 10.081, 12.882], [4.583, 4.703, 11.382], [8.815, 0.28, 11.692], [3.996, 1.955, 12.102], [8.001, 1.006, 10.453], [4.818, 3.402, 12.308], [9.56, 5.244, 10.203], [2.011, 4.146, 6.391], [0.455, 9.341, 12.264], [1.316, 8.785, 7.888], [4.153, 4.334, 8.342], [2.48, 2.354, 11.882], [5.995, 3.208, 6.334], [0.04, 7.7, 5.878], [4.352, 5.691, 7.484], [8.912, 4.681, 12.683], [0.827, 7.776, 14.494], [7.597, 3.036, 6.228], [9.241, 5.176, 5.989], [3.552, 9.893, 9.674], [0.977, 2.843, 11.634], [6.454, 6.866, 11.103], [9.753, 3.099, 7.7], [0.1, 6.766, 12.208], [5.626, 4.54, 5.469], [3.855, 8.33, 7.783], [4.02, 8.399, 6.153], [4.667, 7.1, 5.417], [5.421, 1.825, 5.729], [1.115, 1.322, 7.909], [6.166, 9.848, 13.18], [2.792, 3.655, 7.744], [5.012, 0.698, 8.079], [2.661, 8.774, 8.805], [3.067, 4.83, 5.349], [6.119, 5.258, 11.394], [8.626, 5.834, 9.044], [6.506, 4.573, 14.372], [0.619, 5.328, 17.971], [2.234, 1.949, 23.65], [4.998, 3.065, 16.854], [3.91, 9.571, 19.512], [4.013, 5.417, 18.314], [7.484, 8.347, 23.223], [2.232, 5.76, 22.128], [0.484, 8.348, 23.226], [0.484, 3.096, 23.225], [7.484, 6.874, 21.835], [9.273, 8.263, 19.646], [0.483, 9.598, 21.641], [5.892, 5.438, 20.047], [0.484, 1.625, 21.835], [5.735, 7.202, 23.649], [0.484, 4.348, 21.642], [5.671, 6.722, 18.47], [9.232, 9.641, 23.596], [2.448, 6.502, 16.34], [2.171, 5.449, 20.089], [7.446, 7.797, 17.92], [9.233, 1.949, 23.649], [5.294, 0.577, 15.824], [3.984, 8.347, 23.226], [7.483, 1.624, 21.835], [0.565, 9.425, 19.505], [5.733, 5.76, 22.127], [9.468, 2.902, 19.328], [2.217, 2.99, 19.272], [5.728, 8.232, 19.808], [9.308, 6.213, 16.3], [2.233, 7.2, 23.651], [3.013, 9.122, 15.736], [5.733, 0.511, 22.125], [9.234, 7.2, 23.65], [2.269, 8.222, 19.78], [0.621, 7.893, 17.881], [3.982, 4.346, 21.644], [9.196, 1.332, 18.028], [7.483, 9.598, 21.639], [0.559, 2.162, 14.806], [3.982, 9.597, 21.642], [3.916, 0.346, 17.902], [2.231, 9.642, 23.599], [2.233, 0.511, 22.126], [0.484, 6.875, 21.836], [9.234, 0.512, 22.124], [5.733, 1.951, 23.65], [5.733, 4.392, 23.601], [10.316, 0.183, 14.302], [0.889, 4.134, 14.949], [7.483, 3.096, 23.226], [3.984, 1.624, 21.836], [7.487, 2.466, 17.947], [3.983, 6.873, 21.839], [7.481, 4.347, 21.642], [2.23, 4.391, 23.602], [7.44, 3.953, 19.435], [9.234, 5.761, 22.126], [7.469, 9.329, 19.564], [5.588, 2.882, 19.496], [4.014, 8.012, 17.967], [5.722, 1.437, 17.82], [3.912, 3.944, 19.616], [9.233, 4.39, 23.599], [2.224, 0.173, 20.066], [5.931, 4.653, 16.152], [5.734, 9.642, 23.598], [0.588, 4.05, 19.558], [9.368, 6.749, 18.218], [3.984, 3.096, 23.226], [7.238, 3.523, 12.751], [6.955, 7.403, 12.524], [0.613, 5.907, 15.648], [3.551, 0.265, 16.117], [9.366, 9.059, 16.283], [9.822, 2.062, 16.318], [9.151, 0.26, 19.912], [9.119, 5.438, 19.816], [7.682, 8.927, 16.516], [5.188, 6.512, 16.274], [7.076, 5.15, 17.812], [5.779, 0.256, 19.827], [0.107, 2.185, 12.812], [0.664, 9.583, 15.902], [8.688, 8.948, 13.497], [7.443, 10.386, 17.669], [7.052, 1.949, 13.86], [3.8, 7.623, 16.196], [5.796, 0.764, 14.11], [2.282, 6.687, 18.462], [1.984, 0.984, 15.639], [2.606, 7.983, 12.485]]}, "structure_after_r2SCAN": {"cell_angstrom": [10.5, 10.5, 29.0], "elements": "O O O O O Si O Si O O O O Si O Si O Si O Si O O O O Si O Si Si Si O Si O O O Si O Si Si O Si Si O O Si O O Si O Si O O O O O O O Si Si O O O O Si O O O O O O Si O O Si O O O O Hf O Hf Hf Hf Hf O O O O O O O Hf O O O O O O Hf O Hf Hf O O O O O O Hf O O O O Hf O Hf O O O Hf O Hf O O O O Hf O O O O O Hf Hf Hf O O Hf Hf O O Hf O Hf Hf Hf Zr O Zr Al O O O O Al O O O O Zr O O O Al Al Zr O O", "tags": "1110100010101001100111111110100100011111110100100011001110100000010000101121112222212122212111212212111121221121212122222211221222121111121121121111111111111111111111", "positions_angstrom": [[4.313, 1.518, 10.692], [2.524, 7.537, 9.87], [5.068, 7.576, 10.689], [7.817, 4.798, 8.115], [1.076, 4.471, 11.637], [1.522, 1.25, 6.364], [5.402, 3.393, 7.858], [4.64, 0.647, 6.495], [0.592, 0.161, 17.463], [2.52, 8.545, 5.544], [4.082, 4.423, 9.908], [1.077, 5.396, 6.845], [4.893, 0.407, 9.653], [9.558, 6.74, 8.076], [8.636, 4.002, 6.958], [9.088, 1.218, 9.174], [3.508, 7.372, 11.158], [3.071, 0.876, 6.25], [10.462, 2.067, 8.717], [6.829, 8.574, 14.904], [3.564, 5.916, 11.89], [7.522, 6.764, 9.846], [4.294, 1.134, 13.402], [10.26, 5.426, 11.628], [7.548, 2.612, 10.923], [1.161, 8.138, 12.556], [7.18, 8.73, 13.333], [1.106, 8.886, 6.261], [6.524, 0.301, 10.028], [4.436, 5.568, 5.863], [0.708, 10.421, 5.801], [0.675, 2.51, 10.07], [4.964, 9.688, 5.861], [10.241, 6.297, 6.656], [1.336, 2.779, 5.758], [9.715, 10.132, 12.624], [4.537, 4.727, 11.414], [8.813, 0.383, 11.546], [3.789, 1.97, 12.15], [7.948, 1.129, 10.379], [4.426, 3.457, 12.362], [9.605, 5.208, 10.152], [2.011, 4.146, 6.391], [0.483, 9.43, 11.869], [1.316, 8.785, 7.888], [4.153, 4.334, 8.342], [2.161, 2.117, 12.257], [5.995, 3.208, 6.334], [0.04, 7.7, 5.878], [4.352, 5.691, 7.484], [9.14, 5.026, 12.709], [0.923, 7.974, 14.173], [7.597, 3.036, 6.228], [9.241, 5.176, 5.989], [3.516, 9.906, 9.678], [0.862, 2.881, 11.606], [6.465, 6.795, 11.065], [9.753, 3.099, 7.7], [0.42, 6.865, 11.908], [5.626, 4.54, 5.469], [3.855, 8.33, 7.783], [4.02, 8.399, 6.153], [4.667, 7.1, 5.417], [5.421, 1.825, 5.729], [1.115, 1.322, 7.909], [6.269, 9.932, 12.835], [2.792, 3.655, 7.744], [5.012, 0.698, 8.079], [2.661, 8.774, 8.805], [3.067, 4.83, 5.349], [6.105, 5.205, 11.418], [8.626, 5.834, 9.044], [6.475, 4.294, 14.168], [0.78, 5.395, 17.488], [2.386, 1.902, 23.165], [4.82, 3.098, 16.947], [4.054, 9.523, 19.046], [4.178, 5.454, 17.743], [7.635, 8.3, 22.738], [2.384, 5.714, 21.643], [0.635, 8.301, 22.741], [0.636, 3.05, 22.74], [7.636, 6.827, 21.35], [9.469, 8.247, 19.196], [0.634, 9.552, 21.156], [6.022, 5.447, 19.54], [0.636, 1.578, 21.35], [5.886, 7.155, 23.164], [0.636, 4.301, 21.158], [5.841, 6.753, 17.977], [9.383, 9.594, 23.111], [2.604, 6.588, 15.831], [2.356, 5.427, 19.57], [7.652, 7.772, 17.485], [9.384, 1.902, 23.164], [5.519, 0.776, 15.557], [4.136, 8.3, 22.741], [7.634, 1.577, 21.35], [0.743, 9.447, 19.047], [5.884, 5.713, 21.642], [9.622, 2.898, 18.852], [2.357, 2.975, 18.802], [5.892, 8.222, 19.342], [9.473, 6.332, 15.839], [2.385, 7.153, 23.166], [3.228, 9.232, 15.292], [5.884, 0.464, 21.64], [9.385, 7.153, 23.166], [2.419, 8.186, 19.314], [0.811, 7.989, 17.359], [4.133, 4.3, 21.159], [9.305, 1.324, 17.593], [7.634, 9.551, 21.154], [0.695, 2.247, 14.487], [4.133, 9.55, 21.157], [4.059, 0.303, 17.479], [2.382, 9.595, 23.114], [2.384, 0.465, 21.641], [0.635, 6.828, 21.351], [9.385, 0.465, 21.639], [5.885, 1.904, 23.165], [5.884, 4.345, 23.116], [10.526, 0.267, 13.925], [1.17, 4.189, 14.6], [7.635, 3.049, 22.741], [4.135, 1.578, 21.351], [7.588, 2.467, 17.49], [4.135, 6.826, 21.354], [7.633, 4.3, 21.157], [2.382, 4.344, 23.117], [7.577, 3.947, 18.967], [9.385, 5.714, 21.641], [7.659, 9.274, 19.134], [5.826, 2.851, 19.261], [4.175, 8.022, 17.494], [5.849, 1.401, 17.608], [4.111, 3.894, 18.994], [9.384, 4.343, 23.114], [2.382, 0.144, 19.592], [5.716, 4.6, 15.872], [5.885, 9.595, 23.113], [0.762, 4.041, 19.068], [9.581, 6.776, 17.764], [4.135, 3.049, 22.742], [7.701, 3.508, 12.736], [6.971, 7.386, 12.453], [0.762, 5.99, 15.169], [3.753, 0.387, 15.659], [9.502, 9.336, 15.927], [9.98, 2.194, 15.961], [9.293, 0.241, 19.46], [9.251, 5.434, 19.311], [7.862, 9.006, 16.169], [5.318, 6.555, 15.741], [7.06, 5.075, 17.294], [5.904, 0.228, 19.412], [-0.309, 2.526, 12.656], [0.879, 9.686, 15.584], [8.776, 8.983, 13.234], [7.551, 10.385, 17.342], [7.399, 1.85, 13.671], [3.969, 7.71, 15.705], [6.001, 0.825, 13.845], [2.454, 6.699, 17.964], [2.113, 1.046, 15.328], [2.775, 8.242, 12.313]]}, "run_times": ["melt and quench of 2 cells with the learned potential PET-MAD, 64 runs (166 atoms): 2,160 to 4,729 s each on 4 vCPUs (Intel Xeon).", "r²SCAN relaxation, 128 runs (166 atoms): 83 to 837 s each on 16 vCPUs (AMD EPYC, Intel Xeon).", "HSE06 single point, 4 runs (166 atoms): 379 to 714 s each on 16 vCPUs (AMD EPYC, Intel Xeon)."]}